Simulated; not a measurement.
{"formula": "NaLiTeS3", "space_group": "P2_1/m", "property": "effective masses", "method": {"name": "r²SCAN without spin–orbit coupling or phonons, as the bare bands' conductivity masses, averaged over each edge's carriers at 300 K", "program": "The DFT code and BoltzTraP2 26.3.1", "known_error": "In our tests against HSE06 with spin–orbit coupling, r²SCAN's mean masses were 8% off for the electrons of 12 semiconductors and 13% off for the holes of nine, which were mostly too light."}, "notes": ["A carrier's mass is the harmonic mean over directions.", "The distance to the next band is the least at one k-point, among the states within 0.1 eV of the edge.", "Spin–orbit coupling on its heavy atoms can change the masses markedly.", "Coordinates of k are in the reciprocal axes of the conventional cell."], "caution": "The crystal's structure or ground state is in some doubt; see the notes after the results.", "structure": {"cell": {"a": 7.08, "b": 3.885, "c": 9.983, "beta": 101.72}, "sites": [["Na", "2e", 0.1315, 0.25, 0.1717], ["Li", "2e", 0.8576, 0.25, 0.4337], ["Te", "2e", 0.3639, 0.25, 0.8243], ["S", "2e", 0.0329, 0.25, 0.6774], ["S", "2e", 0.5222, 0.25, 0.3208], ["S", "2e", 0.7412, 0.25, 0.0103]], "relaxed_in": "r²SCAN", "starting_structure": "a calculated one from the Alexandria database"}, "values": {"electron_mass_mₑ": 0.34, "electron_masses_by_direction_mₑ": {"along b": 0.15, "at 5° from c": 0.74, "at 5° from the normal to the bc plane": 1.1}, "electron_density_of_states_mass_mₑ": 0.46, "effective_density_of_conduction_states_at_300_K_per_cm3": 7.9e+18, "conduction_bottom_at": "zone-boundary point k = (0, 0, 0.5)", "distance_to_the_next_conduction_band_eV": 0.41, "hole_mass_mₑ": 1.2, "hole_masses_by_direction_mₑ": {"along b": 0.56, "at 2° from [101]": 1.5, "at 17° from [10−1]": 10}, "hole_density_of_states_mass_mₑ": 4.0, "effective_density_of_valence_states_at_300_K_per_cm3": 2e+20, "valence_top_at": "near k = (0.5, 0.17, 0)", "distance_to_the_next_valence_band_eV": 0.16}, "ground_state": {"method": "r²SCAN", "program": "dft", "energy_above_hull_meV_per_atom": 73, "magnetic_order": "none"}, "notes_on_the_results": {"notes": ["The remaining notes are on the crystal's structure and ground state.", "Without spin–orbit coupling, a narrow gap in r²SCAN of a compound of Sb, Te, Hg or Tl can be too wide as well as too narrow."]}, "run_times": {"this_property": ["r²SCAN single point with band energies, 2 runs (12 atoms, 36 k-points): 7 s (bands at 1 k-point) and 22 s (bands at 59 k-points) on 4 vCPUs (Intel Xeon).", "r²SCAN single point with band energies, 5 runs (12 atoms, 36 k-points): from 9 s (bands at 193 k-points) to 18 s (bands at 320 k-points) on 16 vCPUs (Intel Xeon), summing to 69 s.", "BoltzTraP2, band interpolation and Boltzmann transport (12 atoms, 4 bands, 744 irreducible k-points): 24 s on 4 vCPUs (AMD EPYC).", "Together these used 22 vCPU-minutes."]}}